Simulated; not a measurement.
{"formula": "Sr6Y2Ga4O15", "space_group": "C2", "property": "point defect", "of": {"defect": "Li on Sr's site", "site": ["Sr", "2a", 0, 0, 0]}, "method": {"name": "HSE06 supercell at one k-point, with the atoms held where r²SCAN left them after a search in PBEsol, and corrected for its size", "program": "VASP 6.6.1, with our DFT code for the band gap and the permittivities, and pydefect 0.10.1 for the correction", "known_error": "Only two deep acceptors' levels were checked, which were 0.06 and 0.13 eV deeper than measured; it binds localised holes less deeply than our study in r²SCAN, by up to 2 eV in the widest gaps."}, "notes": ["This Li has no valence electron left to give once the defect's charge is −1, so at +1 the further holes are on the host's atoms. Only the nearest neighbours are listed, so longer bonds may be left out.", "The remaining notes are on the crystal's structure and ground state.", "The gap in r²SCAN is typically 20 to 30% too narrow, by our tests."], "caution": "Some of these results are doubtful; see the notes after them.", "values": {"host_band_gap_eV": 5.23, "stable_charges": [1, 0, -1], "further_charges_may_be_stable": true, "transition_levels": [{"charges": "+1/0", "above_valence_band_eV": 0.53, "below_conduction_band_eV": 4.71}, {"charges": "0/-1", "above_valence_band_eV": 0.81, "below_conduction_band_eV": 4.42}]}, "structure": {"cell": {"a": 17.705, "b": 5.808, "c": 7.825, "beta": 90.61}, "sites": [["Sr", "2a", 0, 0, 0], ["Sr", "2b", 0, 0.9406, 0.5], ["Sr", "4c", 0.1581, 0.5839, 0.97], ["Sr", "4c", 0.1764, 0.562, 0.503], ["Y", "4c", 0.1569, 0.0553, 0.2458], ["Ga", "4c", 0.0124, 0.51, 0.2348], ["Ga", "4c", 0.1898, 0.0695, 0.7585], ["O", "2a", 0, 0.5402, 0], ["O", "4c", 0.0404, 0.2116, 0.2696], ["O", "4c", 0.0738, 0.6372, 0.6862], ["O", "4c", 0.0919, 0.718, 0.2659], ["O", "4c", 0.1356, 0.0378, 0.9558], ["O", "4c", 0.1631, 0.0563, 0.5302], ["O", "4c", 0.2331, 0.3515, 0.2222], ["O", "4c", 0.2378, 0.3517, 0.7705]], "relaxed_in": "r²SCAN", "starting_structure": "a guess, made by putting other elements into another crystal's structure, and relaxing or resizing it with learned potentials"}, "ground_state": {"method": "r²SCAN", "program": "our DFT code", "energy_above_hull_meV_per_atom": 0, "magnetic_order": "none"}, "notes_on_the_results": {"notes": ["Charges from +1 to −1 were calculated, in a supercell of 81 atoms whose images lie 9.7 Å apart. There, at one mean-value k-point, away from Γ, VASP relaxed 13 defect structures with PBEsol, and then, with r²SCAN, the best at each charge that the defect held. A relaxation stops, often at its first step in the second functional, once it is predicted to gain under 4 meV more in the first or 8 meV in the second, and that gain is counted. One that runs out of steps may have up to 50 meV left. The size correction (after Kumagai and Oba) uses a static permittivity of 14 to 26 by axis. Of three sites it is on the one that is lowest at a charge of −1, by 0.03 and 0.67 eV in PBEsol. Its other charges were started only there, and on another site its levels may differ. Of the four sites that Sr has, only three were calculated.", "VASP then ran HSE06 on four of the defect's structures and on the perfect cell, with the atoms held. Those are the states that were stable in r²SCAN or might become so, and the hybrid hasn't tested any other charge. The valence-band top is the perfect cell's highest level, moved by r²SCAN's step from its k-point to the true top, and the gap of 5.2 eV is HSE06's by our DFT code.", "As the Fermi level rises through the gap, the defect's charge goes from +1 to 0, then −1. (+1/0) lies 0.53 eV above the valence-band top and 4.71 eV below the conduction-band bottom. (0/−1) lies 0.81 eV above the valence-band top and 4.42 eV below the conduction-band bottom.", "Counting from the valence-band top, the study from r²SCAN's energies, in the same gap, has (0/−1) at 1.33 eV. That study's energy at a charge of 0 isn't plain r²SCAN's, whose self-interaction tends to spread a carrier. The trapped hole's energy is taken from its orbital, as calculated in the same structure without that carrier.", "At a charge of −1, it has 4 O at 2.02 to 2.60 Å, where Sr had 5 O at 2.44 to 2.67 Å (of which 2 O are now 2.97 to 3.96 Å away), and lies 0.9 Å off the site. At a charge of 0, with one unpaired electron and 79% of the atoms' spin on one O, it has 4 O at 2.06 to 2.50 Å, where Sr had 5 O at 2.44 to 2.67 Å (of which 1 O is now 3.66 Å away), and lies 0.6 Å off the site. At a charge of +1, it has 4 O at 1.96 to 2.16 Å, where Sr had 5 O at 2.44 to 2.67 Å (of which 1 O is now 3.91 Å away), and lies 0.9 Å off the site, and 2 O atoms have moved 1.3 to 1.4 Å off their sites, and two O have formed a bond of 1.53 Å.", "At a charge of +1, HSE06 leaves a force of 1.0 eV/Å, net of any in the perfect cell, on an atom, so that state might gain up to some tenths of an eV by relaxing. With self-interaction taken out, the study in r²SCAN traps a hole 1.33 eV from the valence-band top, at a charge of 0. Methods can differ by half an eV or more on such a carrier, even on one structure.", "No starting structure put a second hole into the first one's distortion, so a state with two may lie lower than any here, which would deepen its level or add one.", "In the study in r²SCAN, the last hole at a charge of +1 is bound hardly more deeply, if at all, than one that traps itself in the perfect crystal, which gains 1.14 eV with its self-interaction avoided. So it may belong or pass to the host, and that charge may not be stable. HSE06 often makes so wide a gap too narrow, by a few tenths of an eV or, in the widest, by over 2 eV, so levels may lie further from one edge or both than is given, and one just inside the true gap may be missed."]}, "run_times": {"this_property": ["Our DFT code, r²SCAN single point (27 atoms, 24 k-points): 29 s on 4 vCPUs (AMD EPYC).", "Our DFT code, HSE06 single point with band energies (27 atoms, 15 k-points, bands at 2 k-points): 1.8 min on 16 vCPUs (AMD EPYC).", "Our DFT code, r²SCAN single point with band energies (27 atoms, 50 k-points, bands at 4 k-points): 13 s on 16 vCPUs (AMD EPYC).", "Our DFT code, r²SCAN DFPT Γ-point phonons, permittivity and Born charges with their ground state (27 atoms, 24 k-points, further k-points of its own for the field's response): 2.1 min on 16 vCPUs (AMD EPYC).", "pydefect, finite-size charge corrections, 29 runs: 2 to 5 s each on 4 vCPUs, summing to 84 s.", "Its runs, timed or not, include those on the perfect crystal, and the semilocal search for the defect's structures."]}}